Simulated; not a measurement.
{"formula": "Sc7Ru2Se2", "space_group": "Imm2", "property": "Mössbauer parameters", "of": {"nucleus": "99Ru"}, "method": {"name": "r²SCAN", "program": "dft", "known_error": "In our tests its isomer shifts missed 11 measured ones by 0.06 mm/s on average, of a range of 1.9."}, "notes": ["The parameters are for atoms at rest. Velocities are for the γ ray of 89.4 keV. The coupling is eQVzz, for the excited level's tabulated quadrupole moment Q of +231 mb (Stone, IAEA, INDC(NDS)-0833, 2021).", "The hyperfine field rests on the calculated magnetic order, leaves out its orbital and dipolar parts, which can be as large, and isn't given as a value. In our tests on two oxides, with parallel spins, it was 0.9 and 2.9 times the measured one.", "The isomer shift is against Ru metal, from the density at the nucleus by a straight line that is fitted to the measured shifts of 11 sites. Four of those are complex ions, which we calculated in salts of our own choice. We haven't compared this nucleus's calculated couplings with measured ones.", "The gradients are those of the magnetic state, whose order, uneven filling of the orbitals or slight distortion can give a site a gradient or an asymmetry that the structure's symmetry forbids."], "caution": "The crystal's structure or ground state is in some doubt; see the notes after the results.", "values": {"sites": {"Ru": {"isomer_shift_mm_per_s": 0.27, "quadrupole_coupling_mm_per_s": -0.97, "Vzz_1e21_V_per_m2": -12.5, "asymmetry": 0.5, "Vzz_axis": "at 81° to its shortest bond (to Sc)", "contact_hyperfine_field_T": null}}}, "structure": {"cell": {"a": 3.678, "b": 14.144, "c": 8.525}, "sites": [["Sc", "2a", 0, 0, 0], ["Sc", "4d", 0, 0.1257, 0.4147], ["Sc", "4d", 0, 0.3173, 0.6313], ["Sc", "4d", 0, 0.3584, 0.2571], ["Ru", "4d", 0, 0.2367, 0.937], ["Se", "2a", 0, 0, 0.6622], ["Se", "2b", 0, 0.5, 0.7566]], "relaxed_in": "r²SCAN", "starting_structure": "a guess, made by putting other elements into another crystal's structure, and relaxing or resizing it with learned potentials"}, "ground_state": {"method": "r²SCAN", "program": "dft", "energy_above_hull_meV_per_atom": 14, "magnetic_order": "ferromagnetic", "kind_of_order_is_decided_in_this_method": false}, "notes_on_the_results": {"notes": ["At Ru the calculation gives a contact hyperfine field of +0.5 T, counted as positive along the crystal's net spin moment.", "By Löwdin's projections, Ru's d orbitals hold 7.63 electrons, and dxy + dx²−y² − (dxz + dyz)/2 − dz² is +0.03, with z along the axis of Vzz. These counts move charge from anions to cations, so they compare only between sites with like neighbours, and to about 0.03 electron. A positive imbalance makes Vzz more positive, but uneven p orbitals, which aren't counted, often outweigh it.", "The remaining notes are on the crystal's structure and ground state.", "The magnetic order is undecided, since no order with opposed spins was tried. DFT often gives a metal weak moments that the real one lacks, so this one's may not be real."]}, "run_times": {"this_property": ["r²SCAN single point with electric field gradients, 2 runs (11 atoms, spin-polarised): 56 s (432 k-points) and 1.9 min (864 k-points) on 16 vCPUs (AMD EPYC).", "r²SCAN single point (11 atoms, 432 k-points, spin-polarised): 66 s on 16 vCPUs (AMD EPYC).", "Together these used 63 vCPU-minutes."]}}